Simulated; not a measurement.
{"formula": "WSe2", "space_group": "P6_3/mmc", "property": "a dopant's or impurity's charge states, levels and formation energy", "of": {"defect": "interstitial Cr"}, "series": ["Guests between the atoms in WSe2 (P6_3/mmc)", "Cr between the atoms in different crystals"], "results": {"r²SCAN+rVV10": {"method": {"name": "r²SCAN+rVV10 supercell at one k-point, searched from several starting structures in PBEsol, corrected for its size, and set against HSE06's band edges, with the energies of the states that are stable or nearly so from a larger supercell of 114 atoms at four k-points", "program": "VASP 6.6.1 for the supercells and the alignment of the band edges, and our DFT code for the host's permittivities, gap in HSE06 and competing phases, with our own scripts for the search, the relaxations and the size correction", "known_error": "As it's run here, against 10 measured levels of interstitials (all in Si or Ge), this method was 0.08 eV off on average, or 7% of the gap (18% at worst), where guessing mid-gap is 27% off. Any that it didn't find in the gap (2) count as at its edge. That passed our mark. The tests of the method as it's run here weren't blind: the calculation, and our rules for which values count, were refined after results on those cases had been seen, though nothing was fitted to them. Formation energies were checked only for 8 interstitial 3d metals in Si, and were 0.43 eV (16%) from measured ones on average, and mostly too low.", "formation_energies": "They are VASP's, all raised by 0.03 eV, which is our DFT code's difference from it on single points at a charge of +1, each with its own elements. That is because VASP's PAW files here are lighter."}, "values": {"host_band_gap_in_HSE06_eV": 1.5, "stable_charges": [2, 1, 0], "further_charges_may_be_stable": true, "transition_levels": [{"charges": "+2/+1", "above_valence_band_eV": 0.0, "below_conduction_band_eV": 1.5}, {"charges": "+1/0", "above_valence_band_eV": null, "below_conduction_band_eV": null}], "formation_energy_with_fermi_level_at_valence_band_top_eV": {"+2": 1.95, "+1": 1.95, "0": null}, "formation_energy_with_fermi_level_in_mid_gap_eV": 2.7, "growth_for_these_energies": {"favours_the_defect": "most", "chemical_potentials_from_elements_at_0_K_eV": {"Cr": -0.73}, "in_equilibrium_with": ["elemental W", "solid Cr₂Se₃ from the Materials Project"]}, "unpaired_electrons": {"+2": 4, "+1": 5}}, "bader_charges": {"method": "Bader's partition of r²SCAN+rVV10's density in our DFT code, on VASP's structures and spins, in units of e. They are usually much smaller than formal charges.", "by_the_cell's_charge": {"+2": {"guest": 1.16, "nearest_neighbours": [{"element": "Se", "count": 6, "mean_charge": -0.7, "in_the_perfect_crystal": -0.59}]}, "+1": {"guest": 0.97, "nearest_neighbours": [{"element": "Se", "count": 6, "mean_charge": -0.7, "in_the_perfect_crystal": -0.59}]}}}, "second_code": {"method": "Our DFT code repeated the stable states in r²SCAN+rVV10 as single points on VASP's structures and spins, with its own PAW files and its own energies of the elements. It then searched each for a lower electronic state, with the spin free and the atoms held. The structures, the band edges, any change in a larger supercell and any hydrogen-like estimate are taken from the first calculation, so those aren't checked.", "levels_above_valence_band": {"(+2/+1)": {"VASP_eV": 0.0, "dft_eV": 0.03, "difference_as_percent_of_the_gap": 1.8}}, "formation_energy_from_the_elements_in_mid_gap": {"VASP_eV": 1.95, "dft_eV": 1.97, "difference_as_percent": 1.4}, "search_by_charge": {"+2": "It found no state more than 0.05 eV lower.", "+1": "It found no state more than 0.05 eV lower."}}}, "HSE06": {"method": {"name": "HSE06 supercell at one k-point, with the atoms relaxed from where r²SCAN+rVV10 left them after a search in PBEsol, and corrected for its size, with r²SCAN+rVV10's changes of energy in a larger supercell of 114 atoms at four k-points", "program": "Our DFT code, after the semilocal runs in VASP 6.6.1, with our own scripts for the search, the relaxations and the size correction", "known_error": "As it's run here, against 9 measured levels of interstitials (all in Si or Ge), this method was 0.13 eV off on average, or 12% of the gap (28% at worst), where guessing mid-gap is 26% off. Any that it didn't find in the gap (2) count as at its edge. That missed our pass mark, since it lacked over a fifth of the levels. It gave no value for 1 more. The tests of the method as it's run here weren't blind: the calculation, and our rules for which values count, were refined after results on those cases had been seen, though nothing was fitted to them."}, "values": {"host_band_gap_eV": 1.51, "stable_charges": [2, 1, 0], "further_charges_may_be_stable": true, "transition_levels": [{"charges": "+2/+1", "above_valence_band_eV": 0.01, "below_conduction_band_eV": 1.5}, {"charges": "+1/0", "above_valence_band_eV": null, "below_conduction_band_eV": null}]}}, "DD-RSH-CAM": {"method": {"name": "DD-RSH-CAM supercell at one k-point, with the atoms relaxed from where r²SCAN+rVV10 left them after a search in PBEsol, and corrected for its size, with r²SCAN+rVV10's changes of energy in a larger supercell of 114 atoms at four k-points", "program": "Our DFT code, after the semilocal runs in VASP 6.6.1, with our own scripts for the search, the relaxations and the size correction", "known_error": "As it's run here, against 9 measured levels of interstitials (all in Si or Ge), this method was 0.23 eV off on average, or 20% of the gap (54% at worst), and mostly too high, where guessing mid-gap is 26% off. Any that it didn't find in the gap (2) count as at its edge. That missed our pass mark, since it lacked over a fifth of the levels. It gave no value for 1 more. The tests of the method as it's run here weren't blind: the calculation, and our rules for which values count, were refined after results on those cases had been seen, though nothing was fitted to them."}, "values": {"host_band_gap_eV": 1.51, "stable_charges": [2, 1, 0], "transition_levels": [{"charges": "+2/+1", "above_valence_band_eV": 0.19, "below_conduction_band_eV": 1.32}, {"charges": "+1/0", "above_valence_band_eV": 1.42, "below_conduction_band_eV": 0.09, "doubt": "One of its states may have a widely spread carrier, so it is less sure"}], "capture_of_a_carrier": {"check_of_the_relaxation_energy": {"method": "r²SCAN+rVV10 in VASP, on its own structures, corrected for each cell's size", "in_the_first_supercell_at_one_k_point_eV": 0.05, "in_114_atoms_with_four_k_points_eV": 0.05}, "charge_before": 2, "captures": "electron", "zero_phonon_line_eV": 1.32, "relaxation_energy_eV": 0.06, "mean_phonon_energy_meV": null, "huang_rhys_factor": null, "classical_barrier_to_nonradiative_capture_eV": null, "emission_peak_if_radiative_eV": 1.26, "emission_width_at_300_K_eV": 0.13}}}}, "agreement": "The functionals r²SCAN+rVV10, HSE06 and DD-RSH-CAM agree that this defect can turn positive (a donor level), and that it is stable at a charge of +2, +1 and 0. A level counts here however deep it is, and needn't dope the crystal. Further charges may be stable in r²SCAN+rVV10 and HSE06. The one level that can be compared is (+2/+1): r²SCAN+rVV10, HSE06 and DD-RSH-CAM put it 0%, 1% and 13% of the way up their gaps, and differ by 13% of the gap. Levels that aren't settled in r²SCAN+rVV10 and HSE06 are left out of this comparison, and may differ more. These results aren't independent: the hybrids start from r²SCAN+rVV10's structures and spins, or from each other's, and try no other charge, and r²SCAN+rVV10 takes HSE06's band edges.", "formation_energy_from_the_elements_in_mid_gap": {"about": "The guest comes from its element at 0 K, and any atom that it replaces returns to its own, so no compound limits their chemical potentials. The Fermi level is in the middle of HSE06's gap, and each method has its own lowest charge there. The elements have r²SCAN's structures and magnetic orders in each method, but for weak moments and moves worth under 0.05 eV, and any change that r²SCAN found in a larger supercell is added in each. Unless it's noted otherwise, the r²SCAN and rev-vdW-DF2 values are VASP's, shifted by our DFT code's difference from it on single points in r²SCAN. The HSE06 value comes from the same code and supercells as its levels, with no dispersion forces. The rev-vdW-DF2 value comes from single points in VASP on r²SCAN's structures and spins, at each charge within 0.5 eV of the lowest in r²SCAN. HSE06's and rev-vdW-DF2's formation energies haven't been checked against measurements.", "r²SCAN+rVV10": {"program": "VASP, shifted towards our DFT code", "charge": 1, "energy_eV": 1.97}, "HSE06": {"no_value": "It isn't settled in this method."}, "rev-vdW-DF2": {"program": "VASP, shifted towards our DFT code", "charge": 1, "energy_eV": 2.56}, "agreement": {"on_the_sign": "they agree", "spread_eV": 0.59, "spread_as_percent_of_the_mean_size": 26}}, "explaining_quantities": {"about": "These are for the first supercell, and the charges that came out stable, except those whose energy is only an estimate. Each functional relaxes from the last one's structure, and stops once it's predicted to gain under 8 meV more (16 in r²SCAN, after its first step), so distances may be a few hundredths of an Å off its own minimum, or still the last one's. One k-point can split bonds that should be equal, by as much as 6% for a soft centre in a narrow gap, and so a splitting of that size doesn't show a real distortion. A guest's move off its site may be false too. Orbitals are Kohn–Sham ones at the supercell's one k-point, which misses the band edges, and count from that functional's own valence-band top with no correction for the cell's charge, so they aren't transition levels. The nearest atoms needn't all be bonded.", "host_band_edges_on_r²SCAN+rVV10's_structure_with_the_mean_potentials_aligned": {"r²SCAN+rVV10": {"valence_band_top_eV": 0.0, "conduction_band_bottom_eV": 1.12}, "HSE06": {"valence_band_top_eV": -0.2, "conduction_band_bottom_eV": 1.3}}, "host_static_permittivity_in_r²SCAN_principal_values": [6.3, 14.6, 14.6], "r²SCAN+rVV10": {"moments_and_shares": "within VASP's atomic spheres", "by_charge": {"+2": {"no_atom_moved_in_this_functional": true, "nearest_atoms_Å": {"Se": [2.53, 2.54, 2.54, 2.55, 2.58, 2.58]}, "largest_move_of_a_host_atom_Å": 0.08, "the_cell's_moment_μB": 4, "moment_on_the_guest_μB": 3.38, "highest_filled_orbital": {"eV": -0.27, "percent_on_the_guest": 0}, "lowest_empty_orbital": {"eV": 0.06, "percent_on_the_guest": 52}}, "+1": {"no_atom_moved_in_this_functional": true, "nearest_atoms_Å": {"Se": [2.58, 2.58, 2.58, 2.58, 2.58, 2.58]}, "largest_move_of_a_host_atom_Å": 0.09, "the_cell's_moment_μB": 5, "moment_on_the_guest_μB": 3.71, "highest_filled_orbital": {"eV": 0.36, "percent_on_the_guest": 60}, "lowest_empty_orbital": {"eV": 1.29, "percent_on_the_guest": 3}}}}, "HSE06": {"moments_and_shares": "Hirshfeld's and Voronoi's, in our DFT code", "by_charge": {"+2": {"nearest_atoms_Å": {"Se": [2.54, 2.54, 2.56, 2.56, 2.6, 2.6]}, "largest_move_of_a_host_atom_Å": 0.1, "the_cell's_moment_μB": 4, "moment_on_the_guest_μB": 3.62, "highest_filled_orbital": {"eV": -0.3, "percent_on_the_guest": 0}, "lowest_empty_orbital": {"eV": 0.74, "percent_on_the_guest": 53}}, "+1": {"nearest_atoms_Å": {"Se": [2.59, 2.59, 2.6, 2.6, 2.6, 2.6]}, "largest_move_of_a_host_atom_Å": 0.1, "the_cell's_moment_μB": 5, "moment_on_the_guest_μB": 4.14, "highest_filled_orbital": {"eV": 0.11, "percent_on_the_guest": 53}, "lowest_empty_orbital": {"eV": 1.71, "percent_on_the_guest": 7}}}}, "DD-RSH-CAM": {"moments_and_shares": "Hirshfeld's and Voronoi's, in our DFT code", "by_charge": {"+2": {"nearest_atoms_Å": {"Se": [2.55, 2.55, 2.57, 2.57, 2.61, 2.61]}, "largest_move_of_a_host_atom_Å": 0.1, "the_cell's_moment_μB": 4, "moment_on_the_guest_μB": 3.67, "highest_filled_orbital": {"eV": -0.29, "percent_on_the_guest": 0}, "lowest_empty_orbital": {"eV": 1.19, "percent_on_the_guest": 49}}, "+1": {"nearest_atoms_Å": {"Se": [2.6, 2.6, 2.6, 2.6, 2.6, 2.6]}, "largest_move_of_a_host_atom_Å": 0.1, "the_cell's_moment_μB": 5, "moment_on_the_guest_μB": 4.21, "highest_filled_orbital": {"eV": -0.07, "percent_on_the_guest": 46}, "lowest_empty_orbital": {"eV": 1.72, "percent_on_the_guest": 7}}, "0": {"nearest_atoms_Å": {"Se": [2.59, 2.59, 2.6, 2.6, 2.6, 2.6]}, "largest_move_of_a_host_atom_Å": 0.1, "the_cell's_moment_μB": 6, "moment_on_the_guest_μB": 4.25, "highest_filled_orbital": {"eV": 1.33, "percent_on_the_guest": 7}, "lowest_empty_orbital": {"eV": 1.85, "percent_on_the_guest": 2}}}}}, "structure": {"host": {"relaxed_in": "r²SCAN+rVV10", "relaxed_by": "our DFT code", "cell": {"a": 3.3, "c": 13.151}, "sites": [["W", "2c", "1/3", "2/3", 0.25], ["Se", "4f", "1/3", "2/3", 0.6234]], "starting_structure": "a measured one from the Crystallography Open Database"}, "defect_in_r²SCAN+rVV10": {"supercell_vectors_Å": [[9.9, 0.0, 0.0], [4.95, 8.574, 0.0], [0.0, 0.0, 13.151]], "the_16_nearest_atoms_from_the_guest_by_charge_Å": {"+2": [["Se", 0.01, -1.89, 1.68], ["Se", -0.01, 1.9, -1.68], ["Se", -1.65, 0.97, 1.68], ["Se", 1.65, -0.97, -1.68], ["Se", -1.68, -0.98, -1.7], ["Se", 1.68, 0.98, 1.7], ["W", -1.67, -0.96, 3.33], ["W", 1.66, -0.95, 3.34], ["W", 0.0, 1.92, 3.34], ["W", -1.66, 0.96, -3.34], ["W", 1.67, 0.96, -3.33], ["W", 0.0, -1.92, -3.34], ["Se", -3.3, -1.9, 1.66], ["Se", -3.3, 1.9, -1.67], ["Se", 3.31, -1.9, 1.66], ["Se", 3.31, 1.9, -1.67]], "+1": [["Se", 0.0, -1.93, 1.71], ["Se", -1.67, 0.98, 1.71], ["Se", 0.0, 1.93, -1.71], ["Se", 1.67, 0.97, 1.71], ["Se", 1.67, -0.97, -1.71], ["Se", -1.67, -0.97, -1.71], ["W", 1.65, -0.96, 3.36], ["W", 0.0, 1.92, 3.36], ["W", -1.66, -0.96, 3.35], ["W", -1.65, 0.96, -3.36], ["W", 0.0, -1.92, -3.36], ["W", 1.66, 0.96, -3.36], ["Se", -3.3, -1.9, 1.68], ["Se", 3.3, 1.9, -1.69], ["Se", 3.31, -1.9, 1.69], ["Se", -3.31, 1.9, -1.69]]}}}, "notes": {"on all the methods": ["Charges from +4 to −4 were calculated, in a supercell of 54 atoms whose images lie 9.9 Å apart. There, at one mean-value k-point, away from Γ, VASP relaxed 87 defect structures with PBEsol, and then, with r²SCAN+rVV10, the best at each charge that the defect held. A relaxation stops, often at its first step in the second functional, once it is predicted to gain under 4 meV more in the first or 8 meV in the second (16 after its first step), and that gain is counted. One that runs out of steps may have up to 50 meV left. The size correction (after Kumagai and Oba) uses a static permittivity of 6.4 to 14.6 by axis. That correction takes the crystal as uniform, and served for the search's comparisons of sites, structures and spins in PBEsol and r²SCAN+rVV10, and for relaxation energies. For the formation energies and levels it was then replaced, in each functional and supercell, by a like correction for a Gaussian charge in a stack of dielectric slabs, one for each layer, with 0.7 Å of vacuum between them and the same overall permittivities. That includes a dipole across the nearest gap between layers, whose size was matched to the far atoms' potentials. None of the tests against measurements used the slabs. Of the structures in PBEsol, 36 began from random places, at charges of +2, +1 and −1, and ten of these came to no usable end. Where PBEsol left other forms near the best there, the lowest few were relaxed in r²SCAN+rVV10 too. Last, four in PBEsol began from the best structure of a nearby charge. That stage found no clearly lower state that is counted. Afterwards the best structure was relaxed again in r²SCAN+rVV10 with another net moment: 2 μB at −2. Such starting structures were picked by the spins that a hybrid or a second code had found in a first pass, by close d orbitals, or by the next charge's new spin. That gave a lower state, in the first supercell by 1.10 eV at −2 (from 0 to 2 μB).", "Only its likeliest places and some random ones were calculated, so a lower one may have been missed.", "A guest that takes a host atom's site, and leaves that atom between the others, can count as this defect too, but the search often misses such forms. The values aren't compared with those of the two as separate defects, which may cost less.", "Only the nearest neighbours are listed, so longer bonds may be left out.", "Every value leaves out spin–orbit coupling, which in r²SCAN+rVV10 narrows the host's gap by 0.08 eV (7%).", "The host was relaxed with its symmetry kept. On a coarser k-mesh that both codes took, VASP's gap with the supercell's PAW files differs from our DFT code's in HSE06 by +0.019 eV (+1.3%), and in DD-RSH-CAM by +0.040 eV (+2.7%).", "DD-RSH-CAM's share of exact exchange comes from the electronic permittivity in r²SCAN, and wasn't made self-consistent. Fitted to the screening in the random-phase approximation on r²SCAN's bands, its inverse range is 1.36 Å⁻¹.", "The search can still miss a lower structure. In 91 settled defects of a random sample, twelve further random starting structures at each charge that they held lowered the least energy at some Fermi level by over 0.1 eV in 11, in r²SCAN's first supercell. The median of those falls was 0.4 eV (17% of the gap), and the largest 1.9 eV. Counting unstable charges too, 27 of 424 states fell by over 0.1 eV. This record's values include no such further random structures.", "To scale any error here, 0.1 eV is 6.7% of this crystal's gap in HSE06. The tests and other runs of ours that the methods' notes cite mostly used earlier builds of the programs."], "on r²SCAN+rVV10": ["Aligned by the mean electrostatic potential, HSE06's valence-band top lies 0.20 eV below r²SCAN+rVV10's, and its conduction-band bottom 0.18 eV above r²SCAN+rVV10's, whose gap is 1.12 eV with the supercell's settings. Unless it is said below, a deep level stays put while those edges move, so its depth changes by that edge's shift.", "With r²SCAN+rVV10, VASP also relaxed the states that are stable or nearly so in a larger supercell, of 114 atoms whose images lie 14.4 Å apart, and corrected them likewise. That changed their energies by +0.03 eV at +2 and 0.00 eV at +1. In that cell they and the perfect crystal were last relaxed with four k-points in place of one, which by itself changed their energies by up to 0.01 eV. The results include those changes, while the structures are the first cell's. Any other charge takes the change of the nearest one that was repeated. Counting from the valence-band top, the first cell alone gave (+2/+1) at 0.03 eV; (+1/0) not settled.", "The level (+1/0) isn't given: a further electron may well be held like the one before it, but this method can't show how deeply. It isn't known whether the defect can turn negative.", "At a charge of +2, with four unpaired electrons and 91% of the atoms' spin on one Cr, it has 6 Se at 2.53 to 2.58 Å. At a charge of +1, with five unpaired electrons and 85% of the atoms' spin on one Cr, it has 6 Se at 2.58 Å.", "From its element at 0 K, whatever else that would form, it costs 0.73 eV less.", "Each layer's mean position in its plane was held, since in a supercell one defect can make whole layers slide, as it couldn't in a large crystal. Where Cr has a partly filled d or f shell, its levels are less sure, since r²SCAN misplaces such a shell. At a charge of 0 a state with four unpaired electrons lay lowest in PBEsol, but had some of its charge in a band. So the one that was kept, with two unpaired electrons, may be an excited state, and that charge more stable than it seems. At a charge of −2 a state with four unpaired electrons lay lowest in PBEsol, but had some of its charge in a band. So the one that was kept, with two unpaired electrons, may be an excited state, and that charge more stable than it seems. That near the valence-band top, and at so high a charge, (+2/+1) may not lie in the gap at all, given the error of the correction for the cell's size.", "These further numbers aren't settled. By r²SCAN+rVV10's own states, at +4, +3, +2, +1, 0, −1, −2, −3 and −4, (+1/0) lies 0.97 eV inside the conduction band.", "These numbers aren't settled, and are only for information. With the Fermi level at the valence-band top, the formation energy came out at 3.40 eV or less at a charge of 0. A bound isn't a run's energy, but that of the next charge with a weakly bound carrier added.", "With the Fermi level at the valence-band top, the formation energy is 5.32 eV at a charge of −1, 7.34 eV at −2 and 12.36 eV at −4. By these runs those charges are never stable, and in a larger cell the defect may not keep them.", "The level (+2/+1) lies inside r²SCAN's own valence band, and would leave the gap if it moved with that edge to HSE06's.", "The chemical potentials rest on energies at 0 K in r²SCAN+rVV10, by our DFT code, of the elements, the host and any competing phases, each relaxed within its symmetry and searched for lower magnetic states in small cells. Those phases were picked from lists of known and predicted crystals by earlier calculations and learned potentials' estimates, so one may have been missed. Unmeasured cells that seem to be only the host with a little of the guest weren't counted."], "on HSE06": ["Our DFT code then relaxed the perfect cell and ten of the defect's structures in HSE06, on the same lattice but without dispersion forces. The perfect cell's atoms moved by up to 0.01 Å, which gained 0.03 eV, and the defect's structures were given the same moves beforehand. The valence-band top and the gap of 1.51 eV are HSE06's by our DFT code for the crystal's own cell, whose atoms were relaxed likewise, but on a k-mesh and with its symmetry kept. That widened the gap by 0.01 eV.", "At each structure's end our DFT code searched for a lower electronic state, with the net spin free. The atoms were held in that search, so it can miss a state that is lower only once they have moved. At a charge of 0 the state that counts is that search's, with four unpaired electrons, and lies 1.13 eV below the state with two unpaired electrons from which the search began, which is part of its gain on relaxing. At a charge of −4 the state that counts is that search's, with opposed moments and no net spin, and lies 2.01 eV below the state with no net spin from which the search began, which is part of its gain on relaxing.", "With r²SCAN+rVV10, VASP also relaxed the states that are stable or nearly so in a larger supercell, of 114 atoms whose images lie 14.4 Å apart, and corrected them likewise. That changed their energies by +0.03 eV at +2 and 0.00 eV at +1. In that cell they and the perfect crystal were last relaxed with four k-points in place of one, which by itself changed their energies by up to 0.01 eV. HSE06 wasn't run in that cell, and its energies at those charges are given the same changes. Any other charge takes the change of the nearest one that was repeated.", "As the Fermi level rises through the gap, the defect's charge goes from +2 to +1, then 0. (+2/+1) lies 0.01 eV above the valence-band top and 1.50 eV below the conduction-band bottom. (+1/0) isn't settled: at a charge of 0, a further electron may well be held like the one before it, but this method can't show by how much. It isn't known whether the defect can turn negative.", "Counting from the valence-band top, the study from r²SCAN+rVV10's energies, in HSE06's gap of 1.50 eV on r²SCAN's structure, has (+2/+1) at 0.00 eV; (+1/0) not settled.", "At a charge of +2, with four unpaired electrons and 89% of the atoms' spin on one Cr, it has 6 Se at 2.54 to 2.60 Å. At a charge of +1, with five unpaired electrons and 82% of the atoms' spin on one Cr, it has 6 Se at 2.60 Å.", "In HSE06 some of the charge is in a band at a charge of −2, so that state is left out.", "The defect's own relaxation in HSE06 gained 0.01 eV at +2, 0.01 eV at +1, 1.17 eV at 0, 0.07 eV at −1 and 2.03 eV at −4.", "Each layer's mean position in its plane was held, since in a supercell one defect can make whole layers slide, as it couldn't in a large crystal. Where Cr has a partly filled d or f shell, its levels are less sure, since its starting structures and spins come from semilocal functionals, and a hybrid too can misplace such a shell. That near the valence-band top, and at so high a charge, (+2/+1) may not lie in the gap at all, given the error of the correction for the cell's size.", "These further numbers aren't settled. Another state at a charge of 0 isn't counted, since a carrier has a wide orbital, which in so small a cell gains too much by exchange with itself. States at a charge of −2 and −4 aren't counted, since a carrier is held only weakly or loosely, and a distortion that wasn't calculated might trap it. If they are counted, then by HSE06's own states, at +2, +1, 0, −1, −2 and −4, (+1/0) lies 0.07 eV below the conduction-band bottom, the uncounted state at a charge of −2 misses being stable by 0.65 eV and the uncounted state at a charge of −4 misses being stable by 1.91 eV. The energy of so spread an electron depends on the cell. At its one k-point, the perfect crystal's lowest empty level lies 0.38 eV above the conduction-band bottom, and the electron gains up to 0.12 eV by exchange with itself."], "on DD-RSH-CAM": ["Our DFT code then relaxed the perfect cell and ten of the defect's structures in DD-RSH-CAM, on the same lattice but without dispersion forces. The perfect cell's atoms moved by up to 0.01 Å, which gained 0.02 eV, and the defect's structures were given the same moves beforehand. The valence-band top and the gap of 1.51 eV are DD-RSH-CAM's by our DFT code for the crystal's own cell, whose atoms were relaxed likewise, but on a k-mesh and with its symmetry kept. That widened the gap by 0.01 eV. DD-RSH-CAM's share of exact exchange falls from 100% at short range to 8% at long range, which is the inverse of the crystal's electronic permittivity, and is half way between at 0.4 Å. Where a band edge is made of d levels whose shell isn't full, DD-RSH-CAM's gap can be far too wide: by 1 to 3 eV in the monoxides from MnO to NiO (Liu et al., 2020, J. Phys.: Condens. Matter 32, 015502). In our tests it is 0.7 eV too wide in TiO₂, whose shell is empty, and in LiCoO₂, whose cobalt has no moment, it is 6.5 eV where HSE06 gives 4.2.", "A carrier is widely spread in the hybrid. Such an electron's level is less sure, and for interstitial 3d metals in Si has come out too shallow.", "At each structure's end our DFT code searched for a lower electronic state, with the net spin free. The atoms were held in that search, so it can miss a state that is lower only once they have moved. At a charge of 0 the state that counts is that search's, with six unpaired electrons, and lies 0.13 eV below the state with four unpaired electrons from which the search began, which is part of its gain on relaxing. At a charge of −2 it found a state 2.55 eV lower, with a net moment of 2.0 μB, which isn't counted, since a carrier is in a band or a wide orbital there, which gains too much by exchange with itself in so small a cell. At a charge of −4 it found a state 2.15 eV lower, with a net moment of 4.0 μB, which isn't counted, since the host's atoms take moments in it.", "With r²SCAN+rVV10, VASP also relaxed the states that are stable or nearly so in a larger supercell, of 114 atoms whose images lie 14.4 Å apart, and corrected them likewise. That changed their energies by +0.03 eV at +2 and 0.00 eV at +1. In that cell they and the perfect crystal were last relaxed with four k-points in place of one, which by itself changed their energies by up to 0.01 eV. DD-RSH-CAM wasn't run in that cell, and its energies at those charges are given the same changes. Any other charge takes the change of the nearest one that was repeated.", "As the Fermi level rises through the gap, the defect's charge goes from +2 to +1, then 0. (+2/+1) lies 0.19 eV above the valence-band top and 1.32 eV below the conduction-band bottom. (+1/0) lies 1.42 eV above the valence-band top and 0.09 eV below the conduction-band bottom. No negative state was found to be stable in the gap.", "Counting from the valence-band top, the study from r²SCAN+rVV10's energies, in HSE06's gap of 1.5 eV, has (+2/+1) at 0.00 eV; (+1/0) not settled. That puts (+2/+1) 1.50 eV below HSE06's conduction-band bottom.", "At a charge of +2, with four unpaired electrons and 90% of the atoms' spin on one Cr, it has 6 Se at 2.55 to 2.61 Å. At a charge of +1, with five unpaired electrons and 84% of the atoms' spin on one Cr, it has 6 Se at 2.60 Å. At a charge of 0, with six unpaired electrons and 70% of the atoms' spin on one Cr, it has 6 Se at 2.60 Å.", "In DD-RSH-CAM some of the charge is in a band at a charge of −1, so that state is left out.", "The defect's own relaxation in DD-RSH-CAM gained 0.02 eV at +2, 0.02 eV at +1, 0.15 eV at 0, 0.32 eV at −2 and 0.10 eV at −4. At a charge of 0 a carrier has a wide orbital, which in so small a cell gains up to 0.15 eV too much by exchange with itself, so it may be bound that much less.", "At a charge of +2 the defect can capture an electron from the conduction-band bottom, which frees 1.32 eV. The atoms then move, by 2.2 amu^½ Å in mass-weighted distance, and give 0.06 eV to phonons, so the emission peaks at 1.26 eV. They relax too little within the cell for the phonons' energy to be told from noise, but by a classical estimate the band is 0.13 eV wide at half its height at 300 K. As it came, that energy is 19 meV, for a Huang–Rhys factor of 3.2, which is only for information. The two states' parabolas cross 6.5 eV up, which is the classical barrier to capture without light. Any error in DD-RSH-CAM's gap passes into these energies. This isn't the light of a transition within Cr's own d or f shells, which wasn't calculated. With so little relaxation the barrier can't be told from noise either. This hybrid's light, as it's calculated here, wasn't checked against measurement.", "Each layer's mean position in its plane was held, since in a supercell one defect can make whole layers slide, as it couldn't in a large crystal. Where Cr has a partly filled d or f shell, its levels are less sure, since its starting structures and spins come from semilocal functionals, and a hybrid too can misplace such a shell. That near the valence-band top, and at so high a charge, (+2/+1) may not lie in the gap at all, given the error of the correction for the cell's size."]}, "run_times": ["HSE06 single point, with a search for lower states, in our DFT code (54 atoms): 368 s on 8 vCPUs (AMD EPYC).", "HSE06 relaxation, with a search for lower states, in our DFT code, 12 runs (54 to 55 atoms): 244 to 6,843 s each on 8 vCPUs (AMD EPYC, Intel Xeon).", "HSE06 band edges of the host in our DFT code, 2 runs (6 atoms): 6 to 14 s each on 16 vCPUs (Intel Xeon).", "HSE06 relaxation of the host's own cell in our DFT code (6 atoms): 26 s on 8 vCPUs (Intel Xeon).", "DD-RSH-CAM single point, with a search for lower states, in our DFT code, 2 runs (54 to 55 atoms): 494 to 1,210 s each on 8 vCPUs (AMD EPYC, Intel Xeon).", "DD-RSH-CAM relaxation, with a search for lower states, in our DFT code, 11 runs (54 to 55 atoms): 285 to 9,430 s each on 8 vCPUs (AMD EPYC, Intel Xeon).", "DD-RSH-CAM band edges of the host in our DFT code, 2 runs (6 atoms): 10 to 19 s each on 16 vCPUs (Intel Xeon).", "DD-RSH-CAM relaxation of the host's own cell in our DFT code (6 atoms): 17 s on 8 vCPUs (Intel Xeon).", "HSE06 single point of a reference in our DFT code (2 atoms): 29 s on 8 vCPUs (AMD EPYC).", "r²SCAN+rVV10 single point, with a search for lower states, in our DFT code, 3 runs (54 to 55 atoms): 101 to 413 s each on 8 vCPUs (AMD EPYC, Intel Xeon).", "r²SCAN+rVV10 single point of a reference in our DFT code (2 atoms): 6 s on 8 vCPUs (AMD EPYC)."]}